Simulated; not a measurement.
{"formula": "Nb3S4", "space_group": "P6_3/m", "property": "lattice thermal conductivity", "of": {"temperature_K": 600}, "method": {"name": "the phonons' Boltzmann equation with three-phonon, four-phonon and isotope scattering but none by electrons, and wave-like tunnelling between branches, on forces from r²SCAN", "program": "The DFT code, phono3py 4.13 and FourPhonon 1.3, with our own scripts for the force constants", "known_error": "In our test on six metals, against the lattice's part in published calculations that have the electrons' scattering, three came within 15% and three were about 2 to 4 times too high, and four carbides and nitrides that we checked for their high values were 4 to 9 times too high."}, "notes": ["The conductivity is a mean over directions, for the perfect lattice as it is at 0 K, whether or not that survives to this temperature.", "The force constants were fitted to the forces in 86 randomly displaced supercells, without the long-range forces of Born charges, which need a gap.", "In r²SCAN the crystal has no gap, or one of under 0.1 eV. Heat that electrons carry, which is most of a good metal's, is left out, and so is their scattering of phonons. In our test, InAs, InSb and black phosphorus, whose calculated gaps are under 0.1 eV, came within 13% of their measured conductivities. Cu, TiC and θ-TaN came within 15% of the lattice's part in published calculations that have that scattering, but W was 4 times as high. Al was about 2 to 3.5 times as high as published even without it.", "The strongest bonds set the cubic forces' share, which says little of a loosely held atom.", "The carriers' medians are weighted by the heat that each mode carries, and that of the free path needn't be the product of the other two. These medians follow whichever modes still carry the heat, so more scattering can raise them.", "The carriers' speed along a direction is only its part that way, and the figures that name no direction are of the mean.", "Branches are counted from the lowest at each wavevector.", "The phonons' mesh has 425 wavevectors, and a listed mode's share of the heat is that of all its equivalent wavevectors together. The modes nearest Γ also stand for the longer waves that the mesh misses, so their shares, and those of the lowest frequencies, depend on the mesh.", "Tunnelling between branches is in the conductivity, and is left out of the shares of the heat and of the medians. Tunnelling isn't calculated again for any figure in grains, with one isotope or without four-phonon scattering.", "The grains' walls are taken to scatter every phonon.", "The heat capacity and the diffusivity too are the vibrations' alone.", "The supercells' electrons are smeared by 0.2 eV, which weakens any anomaly that comes from the Fermi surface.", "Wavevectors q are in the reciprocal axes of the conventional cell."], "caution": "Some of these results are doubtful; see the notes after them.", "values": {"conductivity_W_per_m_K": 3.9, "conductivity_by_axis_W_per_m_K": {"a": 2.6, "b": 2.6, "c": 6.6}, "isotopically_pure_conductivity_W_per_m_K": 3.9, "conductivity_in_100_nm_grains_W_per_m_K": 3.1, "lattice_thermal_diffusivity_mm2_per_s": 1.9, "isochoric_heat_capacity_MJ_per_m3_K": 2.05, "heat_carriers": {"median_free_path_nm": 19, "median_speed_km_per_s": 2.8, "median_lifetime_ps": 6.5, "percent_of_heat_capacity_that_carries_half_the_heat": 2.1}, "heat_carriers_along_the_best_direction": {"median_speed_km_per_s": 2.2, "median_lifetime_ps": 5.6, "percent_of_heat_capacity_that_carries_half_the_heat": 2.3}, "heat_carriers_along_the_worst_direction": {"median_speed_km_per_s": 2.1, "median_lifetime_ps": 9.5, "percent_of_heat_capacity_that_carries_half_the_heat": 0.41}, "frequency_below_which_heat_is_carried_cm-1": {"50%": 79, "90%": 143}, "percent_of_heat_by_frequency_cm-1": {"0 to 40": 15, "40 to 60": 24, "60 to 80": 12, "80 to 100": 13, "100 to 120": 16, "120 to 140": 9, "140 to 160": 4, "160 to 180": 3, "over 180": 5}, "percent_of_heat_by_branch": {"1": 23, "2": 20, "3": 22, "4": 9, "5": 7, "6": 5, "7 to 42": 13}, "modes_that_carry_the_most_heat": [{"branch": 3, "at": "q = (1/5, 0, 0)", "equivalent_wavevectors": 6, "frequency_cm-1": 42, "speed_km_per_s": 5.0, "lifetime_ps": 18, "percent_of_heat": 5.1}, {"branch": 3, "at": "q = (1/5, 0, 1/17)", "equivalent_wavevectors": 12, "frequency_cm-1": 56, "speed_km_per_s": 5.2, "lifetime_ps": 9.6, "percent_of_heat": 4.7}, {"branch": 1, "at": "q = (1/5, 0, 1/17)", "equivalent_wavevectors": 12, "frequency_cm-1": 30, "speed_km_per_s": 3.1, "lifetime_ps": 23, "percent_of_heat": 4.1}, {"branch": 2, "at": "q = (1/5, 0, 1/17)", "equivalent_wavevectors": 12, "frequency_cm-1": 32, "speed_km_per_s": 3.2, "lifetime_ps": 16, "percent_of_heat": 2.9}, {"branch": 1, "at": "q = (1/5, 0, 0)", "equivalent_wavevectors": 6, "frequency_cm-1": 24, "speed_km_per_s": 2.8, "lifetime_ps": 25, "percent_of_heat": 2.2}, {"branch": 3, "at": "q = (0, 0, 1/17)", "equivalent_wavevectors": 2, "frequency_cm-1": 32, "speed_km_per_s": 5.7, "lifetime_ps": 25, "percent_of_heat": 2.1}, {"branch": 1, "at": "q = (1/5, 0, 2/17)", "equivalent_wavevectors": 12, "frequency_cm-1": 43, "speed_km_per_s": 3.2, "lifetime_ps": 13, "percent_of_heat": 1.9}, {"branch": 2, "at": "q = (1/5, 0, 0)", "equivalent_wavevectors": 6, "frequency_cm-1": 29, "speed_km_per_s": 3.6, "lifetime_ps": 12, "percent_of_heat": 1.8}], "heat_capacity_weighted_anharmonic_linewidth_percent_of_frequency": 1.6, "cubic_forces_at_classical_thermal_displacements_percent_of_harmonic": 21, "four_phonon_percent_of_heat_carrying_phonons_scattering": 6, "tunnelling_percent_of_conductivity": 4}, "structure": {"cell": {"a": 9.648, "c": 3.385}, "sites": [["Nb", "6h", 0.4852, 0.1117, 0.25], ["S", "2c", "1/3", "2/3", 0.25], ["S", "6h", 0.3461, 0.2882, 0.25]], "relaxed_in": "r²SCAN", "starting_structure": "a calculated one from the Materials Project"}, "ground_state": {"method": "r²SCAN", "program": "dft", "energy_above_hull_meV_per_atom": 0, "magnetic_order": "none"}, "notes_on_the_results": {"notes": ["Its phonons live so long that scattering by electrons, which is left out, may well dominate. So the conductivity may be several times too high, and fall too fast with temperature.", "The conductivity would be 6% higher without four-phonon scattering, and 1% lower in the relaxation-time approximation.", "Our own correction for the longest sound waves, which phono3py's mesh samples poorly, gives 10% of the conductivity.", "A separate calculation of its harmonic spectrum, by frozen waves, found no imaginary mode at its own wavevectors."]}, "run_times": {"this_property": ["Drawing of randomly displaced supercells: 2 s on 4 vCPUs (Intel Xeon).", "r²SCAN single point, 90 runs: from 15 s (42 atoms, 24 k-points) to 2.1 min (70 atoms, 32 k-points) on 16 vCPUs, summing to 86 min.", "phono3py and FourPhonon, phonon Boltzmann transport with three-phonon scattering and randomly sampled four-phonon processes, after a fit of force constants to given forces (14 atoms, 425 three-phonon q-points): 1.8 min on 16 vCPUs (Intel Xeon).", "Together these used 24 vCPU-hours."]}}